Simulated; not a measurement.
{"formula": "Ge8Te7Se", "space_group": "R3m", "property": "spin–orbit splittings at the band edges", "method": {"name": "r²SCAN with spin–orbit coupling", "program": "dft", "known_error": "In our tests on 11 semiconductors with no atom heavier than tellurium, r²SCAN's split-off energies were typically 5% under the measured ones (in Carrier and Wei, arXiv:cond-mat/0403409), while its gaps are usually too narrow, and its spin splittings have had only one test against measurement (Sakano et al., arXiv:1205.3005)."}, "notes": ["The bands, and so the gap, were made self-consistent with spin–orbit coupling, with no atom moved.", "Coordinates of k are in the reciprocal axes of the conventional cell."], "caution": "Some of these results are doubtful; see the notes after them.", "values": {"r²SCAN_gap_without_the_coupling_eV": 0.45, "r²SCAN_gap_with_the_coupling_eV": 0.36, "valence_top_at": "near k = (0.03, 0.28, 1.36)", "conduction_bottom_at": "near k = (0.01, 0.01, 0)", "valence_spin_splitting_meV": 170, "conduction_spin_splitting_meV": 11, "conduction_spin_splitting_coefficient_α_eV_Å": 0.35}, "structure": {"cell": {"a": 8.284, "c": 21.624}, "sites": [["Ge", "3a", 0, 0, 0], ["Ge", "3a", 0, 0, 0.4993], ["Ge", "9b", 0.1585, 0.8415, 0.8318], ["Ge", "9b", 0.1654, 0.8346, 0.334], ["Te", "3a", 0, 0, 0.2663], ["Te", "9b", 0.1665, 0.8335, 0.0991], ["Te", "9b", 0.1666, 0.8334, 0.5991], ["Se", "3a", 0, 0, 0.7716]], "relaxed_in": "r²SCAN+rVV10", "starting_structure": "an ordered model of a disordered alloy, made by putting other elements into a structure from the Materials Project or the Crystallography Open Database and relaxing it with the learned potential PET-OMat"}, "ground_state": {"method": "r²SCAN+rVV10", "program": "dft", "energy_above_hull_meV_per_atom": 37, "magnetic_order": "none"}, "notes_on_the_results": {"notes": ["In so narrow a gap the coupling may have inverted the bands, which this calculation doesn't check.", "Without the coupling, neither edge is a threefold level that lies clear of the other bands, so no split-off energy is given.", "Spins at the valence edge: the band's two branches lie 165 meV apart. The edge is a valley away from the k-points at which time reversal makes them meet, so it has no linear coefficient. Of such points the band comes nearest to the edge at Γ, 113 meV lower, near which its branches part by 2αk, with α of 1.06 eV Å across [0 0 1] and next to nothing along it.", "Spins at the conduction edge: the band's two branches lie 11 meV apart. The edge lies 0.016 Å⁻¹ from Γ, where time reversal makes them meet, and 2.8 meV lower than the band there. Near Γ they part by 2αk, with a linear coefficient α of 0.35 eV Å across [0 0 1] and next to nothing along it. The spins circle round the point at right angles to k, in Rashba's pattern. Their component along any one axis makes up at most 50% of their squared length, with each direction of k weighted by its splitting squared. By the same measure, Rashba's pattern makes up 100%.", "The remaining notes are on the crystal's structure and ground state.", "In r²SCAN+rVV10, a gap as narrow as this crystal's is often half the real one, or less."]}, "run_times": {"this_property": ["r²SCAN single point (16 atoms, 3×3×3 k-mesh): 13 s on 4 vCPUs (Intel Xeon 6975P-C).", "r²SCAN single point (16 atoms, 98 k-points): 8 s on 16 vCPUs (AMD EPYC).", "r²SCAN single point with band energies (16 atoms, 4×4×4 k-mesh, bands at 51 k-points): 17 s on 16 vCPUs (AMD EPYC).", "r²SCAN single point with band energies, 3 runs (16 atoms, 4×4×4 k-mesh): from 40 s (bands at 22 k-points) to 55 s (bands at 25 k-points) on 4 vCPUs (Intel Xeon), summing to 2.3 min.", "r²SCAN+SOC single point with band energies (16 atoms, 50 k-points, with a search for the band edges over many further k-points): 73 s on 16 vCPUs (AMD EPYC).", "Together these used 36 vCPU-minutes."]}}